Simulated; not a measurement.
{"formula": "YbRh(CO3)2", "space_group": "P-1", "property": "relaxed structure and formation energy", "method": {"name": "r²SCAN", "program": "dft", "known_error": "On oxides and halides in our tests, it missed measured formation enthalpies by 0.07 eV per atom and volumes by 1% on average. Its competing phases and elements may have used any of our builds. Put on one zero, their energies agreed within 0.13 meV per atom in nine of ten, but about one magnetic run in fifty ended in another state."}, "notes": ["DFT took every step of the relaxation. No distortion of lower symmetry was looked for, except any that an order of spins or orbitals brings, so the crystal may be unstable against one.", "The values with spin–orbit coupling rest on a further run, with no atom moved and the spins started along c. All the others leave it out.", "The hull is built from a list of measured and predicted phases of these elements, in the same method. Most of those were relaxed by a learned potential and then loosely by DFT, which in a few left the potential's cell as it was.", "In our tests the cohesive energies of 22 transition metals missed by 0.4 eV per atom on average, and a compound carries its elements' errors in proportion.", "A label such as O1 counts that element's sites, in the structure's order.", "Our list of phases has no other structure of this formula, so none was compared.", "r²SCAN binds trivalent Yb too weakly, by about 0.6 eV for each Yb atom beyond its usual error, and divalent YbCl₂ by 0.4, in our tests against measurement. It also puts Yb's filled 4f levels too high, which narrows the gap of a compound of divalent Yb or closes it.", "The magnetic orders were compared without spin–orbit coupling, which is strong on Rh, and can change which is lowest.", "r²SCAN can give a metal moments that are too large, or that the real one lacks, and can choose the wrong order."], "caution": "Some of these results are doubtful; see the notes after them.", "structure": {"cell": {"a": 4.863, "b": 5.004, "c": 5.929, "alpha": 91.19, "beta": 112.27, "gamma": 118.35}, "sites": [["Yb", "1a", 0, 0, 0], ["Rh", "1g", 0, 0.5, 0.5], ["C", "2i", 0.5034, 0.2654, 0.7455], ["O", "2i", 0.2379, 0.2672, 0.7447], ["O", "2i", 0.2436, 0.4806, 0.259], ["O", "2i", 0.4843, 0.9829, 0.2433]], "relaxed_in": "r²SCAN", "before_relaxation": {"source": "a calculated one from the Alexandria database", "space_group": "P-1", "cell": {"a": 4.746, "b": 5.021, "c": 5.931, "alpha": 92.4, "beta": 110.71, "gamma": 117.49}, "sites": [["Yb", "1a", 0, 0, 0], ["Rh", "1g", 0, 0.5, 0.5], ["C", "2i", 0.4959, 0.2715, 0.7357], ["O", "2i", 0.2224, 0.2799, 0.7322], ["O", "2i", 0.2474, 0.4775, 0.2742], ["O", "2i", 0.4898, 0.9737, 0.24]]}}, "values": {"formation_energy_eV_per_atom": -1.706, "energy_above_hull_meV_per_atom": 92, "cohesive_energy_eV_per_atom": 5.68, "band_gap_eV": 0.0, "states_at_fermi_level_per_eV_per_atom": 0.59, "unenhanced_sommerfeld_coefficient_mJ_per_K2_per_mol_of_atoms": 1.4, "density_g_per_cm3": 5.77, "volume_Å3_per_atom": 11.39, "magnetic_order": "ferromagnetic", "kind_of_order_is_decided_in_this_method": true, "net_moment_μB_per_formula_unit": 1.0, "formation_energy_with_spin_orbit_eV_per_atom": -1.713, "band_gap_with_spin_orbit_eV": 0.0, "states_at_fermi_level_with_spin_orbit_per_eV_per_atom": 0.59, "dimensions_of_bonding": 3, "is_polar": false, "nearest_neighbours_Å": {"C–O": 1.27, "Rh–O": 2.2, "Yb–O": 2.29}, "neighbours": {"Yb": "6 O (2 at 2.29, 2 at 2.30 and 2 at 2.32 Å) [YbO₆ octahedron, angles 86 to 94°]", "Rh": "6 O (2 at 2.20, 2 at 2.21 and 2 at 2.47 Å) [RhO₆ octahedron, uneven bonds]", "C": "3 O (1 at 1.27 and 2 at 1.29 Å)", "O1": "1 C at 1.29 Å, 1 Rh at 2.21 Å and 1 Yb at 2.32 Å", "O2": "1 C at 1.29 Å, 1 Rh at 2.20 Å and 1 Yb at 2.30 Å", "O3": "1 C at 1.27 Å, 1 Yb at 2.29 Å and 1 Rh at 2.47 Å"}, "shortest_distances_of_other_pairs_Å": {"Yb–Rh": 3.84}, "lowest_mixture_of_other_formulas": [{"formula": "CO2", "space_group": "Pa-3", "share_of_atoms": 0.45, "formation_energy_eV_per_atom": -1.365, "structure_is_from": "the Materials Project"}, {"formula": "Yb2O2(CO3)", "space_group": "Cmcm", "share_of_atoms": 0.4, "formation_energy_eV_per_atom": -2.774, "structure_is_by_analogy": true}, {"formula": "Rh2O3", "space_group": "Pbcn", "share_of_atoms": 0.083, "formation_energy_eV_per_atom": -0.894, "structure_is_from": "the Materials Project"}, {"formula": "Rh", "share_of_atoms": 0.067}], "energy_above_that_mixture_meV_per_atom": 92}, "notes_on_the_results": {"notes": ["The states at the Fermi level are averaged over about 0.1 eV. Its bands overlap so little that this average may be what gives it most of them, so they and the Sommerfeld coefficient are only rough.", "Through its 6 O, Yb shares corners with 6 Rh and 6 C. Through its 6 O, Rh shares corners with 6 Yb and 6 C. Through its 3 O, C shares corners with 3 Yb and 3 Rh.", "Started from a learned potential's guess instead, DFT relaxes the crystal into another form, which isn't clearly lower.", "The formation energy is relative to fcc Yb, fcc Rh, graphite and O₂ molecules.", "Any gap is under 0.05 eV, as the valence and conduction bands touch or nearly do.", "With an open 4f shell on Yb, the crystal may really have a gap: in our tests r²SCAN left none in NaYbS₂, to which HSE06 gave 2.2 eV."]}, "run_times": {"relaxation_and_ground_state": ["The learned potential PET-MAD, first guess at the structure, which DFT may not use (10 atoms): 14 s on 4 vCPUs (AMD EPYC).", "r²SCAN single point, 4 runs (10 atoms): from 6 s (144 k-points, light settings) to 13 s (80 k-points, spin-polarised) on 4 vCPUs (AMD EPYC), summing to 34 s.", "r²SCAN single point, 39 runs (spin-polarised): from 5 s (10 atoms, 144 k-points, light settings) to 70 s (20 atoms, 420 k-points) on 16 vCPUs, summing to 13 min.", "r²SCAN relaxation, 6 runs (spin-polarised): from 22 s (10 atoms, 144 k-points, 6 steps) to 77 s (10 atoms, 800 k-points, 5 steps) on 16 vCPUs (Intel Xeon), summing to 4.6 min.", "r²SCAN single point with band energies, 2 runs (10 atoms, 800 k-points, spin-polarised): 37 s (bands at 29 k-points) and 92 s (bands at 1,050 k-points) on 16 vCPUs (Intel Xeon).", "r²SCAN single point with density of states (10 atoms, 180 k-points, 1,440-point k-mesh for the density of states, spin-polarised): 2.1 min on 16 vCPUs (Intel Xeon).", "r²SCAN+SOC single point with density of states (10 atoms, 180 k-points, 1,440-point k-mesh for the density of states): 48 min on 16 vCPUs (Intel Xeon).", "Together these used 19 vCPU-hours."]}}